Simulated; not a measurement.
{"series": "Core levels after a step on Si₀.₅Ge₀.₅(100)-(2×1), with one H on each dimer atom: TiL₄ binds at Si–H and loses L as HL", "what_changes": "the ligand L", "about": "These values are gathered from the members' own records, and the series may have further members that aren't given here. A pair of members is compared in the methods that have both. The methods disagree on it if two put it in opposite orders, each by more than any stated margin, and it's otherwise too close to tell if one is within that margin. Signs are counted likewise. A percentage is null where the mean size is within the margin. Agreement between methods doesn't show that they're right.", "quantities": [{"quantity": "Ti 2p3/2 binding energy from the clean face's vacuum level, in eV", "methods_and_checks": ["Plane-wave PAW DFT in VASP 6.6.1, as the difference of total energies with and without a core hole, corrected on a surface for the hole's periodic images. Each functional takes the same structure, which r²SCAN+rVV10 in our DFT code relaxed, mostly from a learned potential's proposal. Each element's binding energies are tied to one measured line, so the functionals' agreement on their size shows little, and it's their changes between members that test them. The runs have a frozen core, and on our test molecules r²SCAN's 2p shifts of Al, Si, P and S were on average 6 to 7% larger than all-electron PySCF's, by up to 0.6 eV, and some metals' were off by as large a share or more. A small shift whose initial- and final-state parts nearly cancel can be off by a larger one. A member with unlike atoms of an element gives the sort that its note names. Unless the quantity names an element, that atom can be of another element from one member to the next, as the one that binds comes first. Outside metals each face has its own zero, its vacuum level, so a change of binding energy between faces includes that of their potentials, and spectra wouldn't show it as it stands. Members can differ in their site and coverage, and their own records have the known errors."], "members": [{"member": "Cl", "note": "2p3/2 of Ti in Cl3Ti, bonded to 3 Cl, and to Si of the surface; its own record has a doubt; its sort is unchecked against measurements. Its energy was slow to settle, probably as electrons drifted into a level that the hole pulls down, so every functional's value may include some or all of that transfer.", "r²SCAN": 460.87, "HSE06": 460.77, "PBEsol": 460.58}, {"member": "NMe₂", "note": "2p3/2 of Ti in C6H18N3Ti, bonded to 3 N, and to Si of the surface; its sort is unchecked against measurements", "r²SCAN": 460.21, "HSE06": 460.07, "PBEsol": 459.96}, {"member": "OiPr", "note": "2p3/2 of Ti in C9H21O3Ti, bonded to 3 O, and to Si of the surface; its own record has a doubt; its sort is unchecked against measurements. Its energy was slow to settle, probably as electrons drifted into a level that the hole pulls down, so every functional's value may include some or all of that transfer.", "r²SCAN": 460.99, "HSE06": 460.88, "PBEsol": 460.74}], "agreement": {"margin": 0.1, "all methods": {"on_each_member's_sign": {"agree": 3, "disagree": 0}, "on_each_pair's_order": {"agree": 3, "disagree": 0}}, "HSE06 against r²SCAN": {"on_each_member's_sign": {"agree": 3, "disagree": 0}, "on_each_pair's_order": {"agree": 3, "disagree": 0}, "mean_difference": -0.117, "mean_absolute_difference_as_percent_of_the_mean_size": 0.0, "mean_absolute_difference_in_changes_between_members_as_percent_of_their_mean_size": 5.1}, "PBEsol against r²SCAN": {"on_each_member's_sign": {"agree": 3, "disagree": 0}, "on_each_pair's_order": {"agree": 3, "disagree": 0}, "mean_difference": -0.263, "mean_absolute_difference_as_percent_of_the_mean_size": 0.1, "mean_absolute_difference_in_changes_between_members_as_percent_of_their_mean_size": 5.1}}}, {"quantity": "shift from the substrate's own line, of a surface atom that the species has changed, in eV", "methods_and_checks": ["Plane-wave PAW DFT in VASP 6.6.1, as the difference of total energies with and without a core hole, corrected on a surface for the hole's periodic images. Each functional takes the same structure, which r²SCAN+rVV10 in our DFT code relaxed, mostly from a learned potential's proposal. Each element's binding energies are tied to one measured line, so the functionals' agreement on their size shows little, and it's their changes between members that test them. The runs have a frozen core, and on our test molecules r²SCAN's 2p shifts of Al, Si, P and S were on average 6 to 7% larger than all-electron PySCF's, by up to 0.6 eV, and some metals' were off by as large a share or more. A small shift whose initial- and final-state parts nearly cancel can be off by a larger one. A member with unlike atoms of an element gives the sort that its note names. Unless the quantity names an element, that atom can be of another element from one member to the next, as the one that binds comes first. Outside metals each face has its own zero, its vacuum level, so a change of binding energy between faces includes that of their potentials, and spectra wouldn't show it as it stands. Members can differ in their site and coverage, and their own records have the known errors."], "members": [{"member": "Cl", "note": "2p3/2 of surface Si bonded to 3 Ge, and to Ti of the species; its sort is unchecked against measurements", "r²SCAN": -0.21, "HSE06": -0.13, "PBEsol": -0.21}, {"member": "NMe₂", "note": "2p3/2 of surface Si bonded to Si and 2 Ge, and to Ti of the species; its sort is unchecked against measurements", "r²SCAN": -0.41, "HSE06": -0.36, "PBEsol": -0.36}, {"member": "OiPr", "note": "2p3/2 of surface Si bonded to 3 Ge, and to Ti of the species; its sort is unchecked against measurements", "r²SCAN": -0.36, "HSE06": -0.32, "PBEsol": -0.32}], "agreement": {"margin": 0.1, "all methods": {"on_each_member's_sign": {"agree": 3, "disagree": 0}, "on_each_pair's_order": {"agree": 2, "disagree": 0, "too_close_to_tell": 1}}, "HSE06 against r²SCAN": {"on_each_member's_sign": {"agree": 3, "disagree": 0}, "on_each_pair's_order": {"agree": 2, "disagree": 0, "too_close_to_tell": 1}, "mean_difference": 0.0567, "mean_absolute_difference_as_percent_of_the_mean_size": 17.3, "mean_absolute_difference_in_changes_between_members_as_percent_of_their_mean_size": 20.0}, "PBEsol against r²SCAN": {"on_each_member's_sign": {"agree": 3, "disagree": 0}, "on_each_pair's_order": {"agree": 2, "disagree": 0, "too_close_to_tell": 1}, "mean_difference": 0.03, "mean_absolute_difference_as_percent_of_the_mean_size": 9.2, "mean_absolute_difference_in_changes_between_members_as_percent_of_their_mean_size": 25.0}}}, {"quantity": "C 1s binding energy from the clean face's vacuum level, in eV", "methods_and_checks": ["Plane-wave PAW DFT in VASP 6.6.1, as the difference of total energies with and without a core hole, corrected on a surface for the hole's periodic images. Each functional takes the same structure, which r²SCAN+rVV10 in our DFT code relaxed, mostly from a learned potential's proposal. Each element's binding energies are tied to one measured line, so the functionals' agreement on their size shows little, and it's their changes between members that test them. The runs have a frozen core, and on our test molecules r²SCAN's 2p shifts of Al, Si, P and S were on average 6 to 7% larger than all-electron PySCF's, by up to 0.6 eV, and some metals' were off by as large a share or more. A small shift whose initial- and final-state parts nearly cancel can be off by a larger one. A member with unlike atoms of an element gives the sort that its note names. Unless the quantity names an element, that atom can be of another element from one member to the next, as the one that binds comes first. Outside metals each face has its own zero, its vacuum level, so a change of binding energy between faces includes that of their potentials, and spectra wouldn't show it as it stands. Members can differ in their site and coverage, and their own records have the known errors."], "members": [{"member": "NMe₂", "note": "1s of C in C6H18N3Ti, bonded to 3 H and N; its sort is unchecked against measurements", "r²SCAN": 290.28, "HSE06": 290.29, "PBEsol": 290.21}, {"member": "OiPr", "note": "1s of C in C9H21O3Ti, bonded to H, O and 2 C; its sort is unchecked against measurements", "r²SCAN": 291.35, "HSE06": 291.39, "PBEsol": 291.36}], "agreement": {"margin": 0.1, "all methods": {"on_each_member's_sign": {"agree": 2, "disagree": 0}, "on_each_pair's_order": {"agree": 1, "disagree": 0}}, "HSE06 against r²SCAN": {"on_each_member's_sign": {"agree": 2, "disagree": 0}, "on_each_pair's_order": {"agree": 1, "disagree": 0}, "mean_difference": 0.025, "mean_absolute_difference_as_percent_of_the_mean_size": 0.0, "mean_absolute_difference_in_changes_between_members_as_percent_of_their_mean_size": 2.8}, "PBEsol against r²SCAN": {"on_each_member's_sign": {"agree": 2, "disagree": 0}, "on_each_pair's_order": {"agree": 1, "disagree": 0}, "mean_difference": -0.03, "mean_absolute_difference_as_percent_of_the_mean_size": 0.0, "mean_absolute_difference_in_changes_between_members_as_percent_of_their_mean_size": 7.5}}}]}